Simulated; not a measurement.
{"formula": "Li3DyHo2Te6", "space_group": "C2/m", "property": "effective masses", "method": {"name": "r²SCAN+rVV10 without spin–orbit coupling or phonons, as the bare bands' conductivity masses, averaged over each edge's carriers at 300 K", "program": "Our DFT code and BoltzTraP2 26.3.1", "known_error": "We have no test with 4f electrons in the core, and in our tests against HSE06 with spin–orbit coupling, r²SCAN's mean masses were 8% off for the electrons of 12 semiconductors and 13% off for the holes of nine, which were mostly too light."}, "notes": ["A carrier's mass is the harmonic mean over directions.", "The distance to the next band is the least at one k-point, among the states within 0.1 eV of the edge.", "Spin–orbit coupling on its heavy atoms can change the masses markedly.", "Real 4f levels, which are left out, can lie within the gap, and then take the place of a band edge.", "Coordinates of k are in the reciprocal axes of the conventional cell.", "The remaining notes are on the crystal's structure and ground state.", "Dy and Ho are calculated as trivalent, with their 4f electrons held in the core, so those moments and levels are left out. Their PAW files are pslibrary's, regenerated with an added f projector that was set by agreement with VASP.", "The gap in r²SCAN+rVV10 is typically 20 to 30% too narrow, by our tests.", "With spin–orbit coupling a gap in r²SCAN+rVV10 is usually too narrow, so it needn't be nearer the real one than the gap without.", "The ground state's values with spin–orbit coupling are our DFT code's without it, plus the changes that VASP finds in r²SCAN, since our DFT code can't add it with our PAW files that hold 4f electrons in the core."], "caution": "The crystal's structure or ground state is in some doubt; see the notes after the results.", "values": {"electron_mass_mₑ": 0.39, "electron_masses_by_direction_mₑ": {"along a": 0.36, "along b": 0.36, "normal to the ab plane": 0.49}, "electron_density_of_states_mass_mₑ": 1.1, "effective_density_of_conduction_states_at_300_K_per_cm3": 2.8e+19, "conduction_bottom_at": "zone-boundary point k = (0.5, 0.5, −0.5)", "distance_to_the_next_conduction_band_eV": 0.4, "hole_mass_mₑ": 0.59, "hole_masses_by_direction_mₑ": {"normal to the ab plane": 0.37, "along b": 0.83, "along a": 0.85}, "hole_density_of_states_mass_mₑ": 1.8, "effective_density_of_valence_states_at_300_K_per_cm3": 6e+19, "valence_top_at": "near k = (0.1, 0.09, −0.03)", "distance_to_the_next_valence_band_eV": 0.0}, "structure": {"cell": {"a": 7.452, "b": 12.908, "c": 7.432, "beta": 109.48}, "sites": [["Li", "2a", 0, 0, 0], ["Li", "4g", 0, 0.3335, 0], ["Dy", "2d", 0, 0.5, 0.5], ["Ho", "4h", 0, 0.1667, 0.5], ["Te", "4i", 0.2502, 0, 0.7541], ["Te", "8j", 0.2483, 0.1672, 0.246]], "relaxed_in": "r²SCAN+rVV10", "starting_structure": "a calculated one from the Alexandria database"}, "ground_state": {"method": "r²SCAN+rVV10", "program": "our DFT code", "energy_above_hull_meV_per_atom": 0, "magnetic_order_without_4f_moments": "none"}, "notes_on_the_results": {"notes": ["The valence band comes within 0.02 eV of its top at a point near k = (0, 0.11, 0) too.", "The remaining notes are on the crystal's structure and ground state.", "The ground state's band edges weren't searched for again with spin–orbit coupling, so its gap with that may be too wide."]}, "run_times": {"this_property": ["Our DFT code, r²SCAN+rVV10 single point with band energies, 6 runs (12 atoms, 3×3×3 k-mesh): from 10 s (bands at 320 k-points) to 21 s (bands at 259 k-points) on 16 vCPUs, summing to 92 s.", "Our DFT code, r²SCAN+rVV10 single point with band energies (12 atoms, 3×3×3 k-mesh, bands at 1 k-point): 28 s on 4 vCPUs (Intel Xeon).", "BoltzTraP2, band interpolation and Boltzmann transport (12 atoms, 5 bands, 665 irreducible k-points): 23 s on 4 vCPUs (Intel Xeon).", "Together these used 28 vCPU-minutes."]}}